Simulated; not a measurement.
{"formula": "C8H14K2O12", "space_group": "P2_1/c", "property": "spin–orbit splittings at the band edges", "method": {"name": "r²SCAN with spin–orbit coupling", "program": "dft", "known_error": "In our tests on 11 semiconductors with no atom heavier than tellurium, r²SCAN's split-off energies were typically 5% under the measured ones (in Carrier and Wei, arXiv:cond-mat/0403409), while its gaps are usually too narrow, and its spin splittings have had only one test against measurement (Sakano et al., arXiv:1205.3005)."}, "notes": ["The bands, and so the gap, were made self-consistent with spin–orbit coupling, with no atom moved.", "The crystal has an inversion, which with time reversal keeps every level twofold, so no band's spins are split.", "Coordinates of k are in the reciprocal axes of the conventional cell.", "The remaining notes are on the crystal's structure and ground state.", "The gap in r²SCAN+rVV10 is typically 20 to 30% too narrow, by our tests."], "values": {"r²SCAN_gap_without_the_coupling_eV": 4.86, "r²SCAN_gap_with_the_coupling_eV": 4.86, "valence_top_at": "zone-boundary point k = (0.5, 0, 0)", "conduction_bottom_at": "near k = (0.21, 0, −0.46)", "valence_spin_splitting_meV": 0, "valence_spin_splitting_coefficient_α_eV_Å": 0, "conduction_spin_splitting_meV": 0, "conduction_spin_splitting_coefficient_α_eV_Å": 0}, "structure": {"cell": {"a": 8.301, "b": 13.498, "c": 6.303, "beta": 103.44}, "sites": [["K", "4e", 0.0398, 0.1494, 0.3837], ["H", "4e", 0.0261, 0.0823, 0.8543], ["H", "4e", 0.1539, 0.5612, 0.7764], ["H", "4e", 0.2497, 0.6886, 0.582], ["H", "4e", 0.2608, 0.7251, 0.9285], ["H", "4e", 0.265, 0.5156, 0.4862], ["H", "4e", 0.4141, 0.2287, 0.524], ["H", "4e", 0.4153, 0.5577, 0.2205], ["C", "4e", 0.3275, 0.137, 0.0096], ["C", "4e", 0.3742, 0.0303, 0.9966], ["C", "4e", 0.4749, 0.0034, 0.8231], ["C", "4e", 0.4988, 0.5867, 0.8255], ["O", "4e", 0.0384, 0.5433, 0.7658], ["O", "4e", 0.182, 0.7287, 0.4672], ["O", "4e", 0.1866, 0.1647, 0.013], ["O", "4e", 0.3545, 0.6158, 0.8238], ["O", "4e", 0.3714, 0.1234, 0.5545], ["O", "4e", 0.4513, 0.198, 0.0192]], "relaxed_in": "r²SCAN+rVV10", "starting_structure": "a measured one from the Crystallography Open Database"}, "ground_state": {"method": "r²SCAN+rVV10", "program": "dft", "energy_above_hull_meV_per_atom": 100, "magnetic_order": "none"}, "notes_on_the_results": {"notes": ["Without the coupling, neither edge is a threefold level that lies clear of the other bands, so no split-off energy is given."]}, "run_times": {"this_property": ["r²SCAN single point, 2 runs (72 atoms): 9 s (20 k-points) and 23 s (60 k-points) on 16 vCPUs (AMD EPYC).", "r²SCAN single point with band energies, 2 runs (72 atoms, 20 k-points): 25 s (bands at 36 k-points) and 38 s (bands at 82 k-points) on 16 vCPUs (AMD EPYC).", "r²SCAN+SOC single point with band energies (72 atoms, 20 k-points, with a search for the band edges over many further k-points): 41 s on 16 vCPUs (AMD EPYC).", "Together these used 36 vCPU-minutes."]}}